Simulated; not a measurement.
{"formula": "YCuGa5", "space_group": "P4/mmm", "property": "optical response and colour of a metal", "method": {"name": "r²SCAN", "program": "dft", "known_error": "In our tests on 21 metals, its reflectance near 633 nm missed the measured one by 4 percentage points in the median, but by 19 to 28 in copper, TiN and AuAl₂, and in an earlier test by 38 in VN."}, "notes": ["The spectrum is that of independent particles, without local fields or spin–orbit coupling. The free electrons' damping isn't calculated, but taken as 0.1 eV. The transitions between bands are smeared by 0.1 eV, and their lifetimes, which would smooth peaks and dips, are left out.", "A reflectance is a flat surface's at normal incidence, and the colour is that of its mirror reflection in daylight. They and ε are means over polarisations. The film is free-standing and has that mean ε, and the sunlight is AM1.5G. The sphere is far smaller than the wavelength, and a value for a range is a mean over photon energy. The dip is the lowest clear local minimum from 390 to 750 nm, and its place is only rough.", "The lowest plasmon is taken as the first energy at which ε₁ rises through zero with an ε₂ under 2, or under 5 if that zero is sharp. The strongest peak of energy loss can lie far higher. Over 8 eV ε₁ often grazes zero, so the plasmon can be many eV wide, and another zero could have counted. Its energy hasn't been tested against measurement."], "values": {"unscreened_plasma_energy_of_free_electrons_eV": 6.47, "least_unscreened_plasma_energy_over_polarisations_eV": 5.72, "polarisation_of_plasmon_and_onset": "across c", "lowest_plasmon_eV": 14.15, "interband_onset_eV": null, "reflectance_percent": {"450 nm": 70, "550 nm": 69, "633 nm": 67, "650 nm": 67}, "permittivity_at_633_nm": {"ε1": -10, "ε2": 30}, "dip_in_reflectance": {"wavelength_nm": 620, "reflectance_percent": 66}, "interband_ε2": {"0.5 eV": 84, "0.75 eV": 66, "1 eV": 49, "1.25 eV": 28, "1.5 eV": 27, "2 eV": 29, "3 eV": 14, "5 eV": 6.4}, "plasmonic_quality_−ε1/ε2_at_633_nm": 0.34, "colour_CIELAB": {"L*": 86, "a*": -2, "b*": -1, "C*": 2}, "sunlight_absorbed_by_an_opaque_piece_percent": 27, "daylight_through_a_10_nm_film_percent": 13, "width_of_hyperbolic_range_eV": 0.0, "absorption_of_a_small_sphere_in_water_um2_per_um3": {"400 to 700 nm": 11, "700 to 1350 nm": 3.4}, "mean_interband_ε2_from_800_to_2500_nm": 48}, "structure": {"cell": {"a": 4.307, "c": 6.748}, "sites": [["Y", "1a", 0, 0, 0], ["Cu", "1b", 0, 0, 0.5], ["Ga", "1c", 0.5, 0.5, 0], ["Ga", "4i", 0, 0.5, 0.3044]], "relaxed_in": "r²SCAN", "starting_structure": "a calculated one from the Alexandria database"}, "ground_state": {"method": "r²SCAN", "program": "dft", "energy_above_hull_meV_per_atom": 55, "magnetic_order": "none"}, "notes_on_the_results": {"notes": ["The free electrons' plasma energy is 6.47 eV (6.8 across c and 5.7 along c). The plasmon is given for light polarised across c, where the crystal conducts best. With the transitions between bands, the lowest plasmon lies at 14.15 eV, where that polarisation's ε₁ rises through zero and ε₂, with the free electrons' part, is 0.26.", "For light polarised across c, the ε₂ of the transitions between bands is already over 1 at 0.3 eV, the lowest energy that is looked at, so no onset is given. A clear window, in which it stays under 1 just above the plasmon, is looked for only where the plasmon lies under 5 eV.", "At 633 nm, depending on the polarisation, it reflects 66% across c and 68% along c, a contrast of 2 points.", "The absorption of a small sphere of it in water has no strong, clear peak between 0.5 and 5 eV, but rises to 78 μm² per μm³ by 5 eV. The sphere's plasmon needs ε₁ near −3.5 and a small ε₂.", "From 1.45 eV to 1.67 eV, ε₁ is negative for one polarisation and positive for another. But to count as hyperbolic it has to be larger in size than ε₂ in both, and no such range is 0.05 eV wide. Within that stretch it comes nearest at 1.56 eV, where ε is −15 + 25i across c and 3.5 + 39i along c."]}, "run_times": {"this_property": ["r²SCAN single point with independent-particle optics (7 atoms, 490 k-points, 245-point k-mesh for the optics, 92 bands, k·p interpolation between the k-points): 29 s on 4 vCPUs (AMD EPYC)."]}}